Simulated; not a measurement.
{"formula": "Ti6Nb5Pd", "space_group": "Immm", "property": "magnetic ordering temperature, exchange couplings and magnons", "method": {"name": "r²SCAN linear response, with a classical Monte Carlo", "program": "The DFT code and UppASD 6.0.2"}, "notes": ["The spins are turned slightly, with all the electrons free to relax, and the energy is mapped on E = −Σ J e·e over pairs of unit vectors, so a positive J favours parallel spins.", "The Curie–Weiss temperature is much rougher than an ordering temperature, and can have the wrong sign where couplings compete.", "A coupling's neighbours are the number of such pairs that an atom of its first site has, on average.", "An element's sites are numbered as they come in the structure."], "caution": "Some of these results are doubtful; see the notes after them.", "values": {"neel_temperature_K": 98, "mean_field_temperature_K": 129, "curie_weiss_temperature_K": -31, "model_keeps_the_order": true, "magnon_bandwidth_meV": 128, "fastest_magnon_speed_km_per_s": 26, "mean_spins_with_what_they_induce_μB": {"Ti1": 0.66, "Ti2": 0.75}, "chief_couplings": [{"pair": "Ti1–Ti1", "distance_Å": 3.15, "neighbours": 1, "spins": "opposed", "J_meV": -0.79}, {"pair": "Ti1–Ti1", "distance_Å": 3.44, "neighbours": 1, "spins": "opposed", "J_meV": -1.41}, {"pair": "Ti1–Ti2", "distance_Å": 3.19, "neighbours": 4, "spins": "opposed", "J_meV": -2.46}, {"pair": "Ti1–Ti2", "distance_Å": 4.67, "neighbours": 4, "spins": "parallel", "J_meV": 1.29}, {"pair": "Ti2–Ti2", "distance_Å": 3.23, "neighbours": 1, "spins": "opposed", "J_meV": -3.33}, {"pair": "Ti2–Ti2", "distance_Å": 3.26, "neighbours": 2, "spins": "opposed", "J_meV": -5.69}, {"pair": "Ti2–Ti2", "distance_Å": 3.37, "neighbours": 1, "spins": "opposed", "J_meV": -3.33}, {"pair": "Ti2–Ti2", "distance_Å": 4.64, "neighbours": 4, "spins": "parallel", "J_meV": 1.79}, {"pair": "Ti2–Ti2", "distance_Å": 5.6, "neighbours": 2, "spins": "opposed", "J_meV": -1.38}]}, "structure": {"cell": {"a": 4.574, "b": 6.593, "c": 13.553}, "sites": [["Ti", "4g", 0, 0.261, 0], ["Ti", "8l", 0, 0.2447, 0.3357], ["Nb", "2b", 0, 0.5, 0.5], ["Nb", "4i", 0, 0, 0.1608], ["Nb", "4j", 0.5, 0, 0.3258], ["Pd", "2c", 0.5, 0.5, 0]], "relaxed_in": "r²SCAN", "starting_structure": "a calculated one from the Alexandria database"}, "ground_state": {"method": "r²SCAN", "program": "dft", "energy_above_hull_meV_per_atom": 73, "magnetic_order": "antiferromagnetic", "kind_of_order_is_decided_in_this_method": false}, "notes_on_the_results": {"notes": ["The state that began with all its spins parallel has lost its moments, and lies 1.5 meV per spin above this order in r²SCAN, which is far less than parallel spins do in the model. So its spins don't follow the model, and none of these values can be relied on.", "In this calculation it is a metal.", "All of one atom's couplings add up to: Ti1 +15.5, Ti2 +37.2 meV. In such a sum each counts as positive where it favours this order. The model fades them out between 12 and 24 Å, and each sum is of the faded ones, though the chief couplings are given whole. In the model, parallel spins lie 19 meV per spin above this order, with the structure held.", "In the model this order is stable against every small turn, so no spiral, canting or other order lies lower.", "Moments this small change their size as they turn, which the model leaves out, so the temperatures may be wrong by a factor of two or more. Couplings that oppose this order cancel 41% of those that favour it. The Monte Carlo's figure is sensitive to errors in that share.", "The magnons are from linear spin-wave theory without anisotropy. The long waves' speed in the slowest direction couldn't be settled. The higher magnons would be broadened by the electrons' spin flips. The model holds these small moments at a fixed size, so its magnons may be far off.", "The response is on a k-mesh of 432 points, with a smearing of 0.1 eV.", "A metal's distant couplings converge slowly. In our test on 142 metals of up to 16 atoms, by the force theorem, a k-mesh 1.5 times as fine, with the couplings faded out by 36 Å, changed the mean-field temperature by a median 1%. It changed those stiffnesses and magnon speeds that we would give as values by a median 3%, and one in ten by over 14%, and it reversed the order's stability against small turns in 9 of the metals.", "The remaining notes are on the crystal's structure and ground state.", "The magnetic order is undecided, since the lowest states are too close to rank with confidence. DFT often gives a metal weak moments that the real one lacks, so this one's may not be real."]}, "run_times": {"this_property": ["r²SCAN single point (12 atoms, 64 k-points, spin-polarised, light settings): 23 s on 4 vCPUs (AMD EPYC).", "r²SCAN single point with exchange couplings (12 atoms, 432 k-points, spin-polarised): 13 min on 60 vCPUs (Intel Xeon).", "UppASD, classical Heisenberg Monte Carlo temperature scan with the model's ground state and spin waves (6 spins and 5,178 couplings per cell, supercells of some thousands of spins): 6.3 min on 4 vCPUs (AMD EPYC).", "Together these used 13 vCPU-hours."]}}